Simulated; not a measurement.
{"formula": "ZrPdP", "space_group": "P-62m", "property": "optical response and colour of a metal", "method": {"name": "r²SCAN", "program": "dft", "known_error": "In our tests on 21 metals, its reflectance near 633 nm missed the measured one by 4 percentage points in the median, but by 19 to 28 in copper, TiN and AuAl₂, and in an earlier test by 38 in VN."}, "notes": ["The spectrum is that of independent particles, without local fields or spin–orbit coupling. The free electrons' damping isn't calculated, but taken as 0.1 eV. The transitions between bands are smeared by 0.1 eV, and their lifetimes, which would smooth peaks and dips, are left out.", "A reflectance is a flat surface's at normal incidence, and the colour is that of its mirror reflection in daylight. They and ε are means over polarisations. The film is free-standing and has that mean ε, and the sunlight is AM1.5G. The sphere is far smaller than the wavelength, and a value for a range is a mean over photon energy.", "The lowest plasmon is taken as the first energy at which ε₁ rises through zero with an ε₂ under 2, or under 5 if that zero is sharp. The strongest peak of energy loss can lie far higher. Over 8 eV ε₁ often grazes zero, so the plasmon can be many eV wide, and another zero could have counted. Its energy hasn't been tested against measurement."], "caution": "The crystal's structure or ground state is in some doubt; see the notes after the results.", "values": {"unscreened_plasma_energy_of_free_electrons_eV": 2.92, "least_unscreened_plasma_energy_over_polarisations_eV": 2.73, "polarisation_of_plasmon_and_onset": "along c", "lowest_plasmon_eV": 18.73, "interband_onset_eV": null, "reflectance_percent": {"450 nm": 45, "550 nm": 44, "633 nm": 45, "650 nm": 45}, "permittivity_at_633_nm": {"ε1": 6.7, "ε2": 16}, "interband_ε2": {"0.5 eV": 53, "0.75 eV": 19, "1 eV": 17, "1.25 eV": 21, "1.5 eV": 22, "2 eV": 15, "3 eV": 14, "5 eV": 9.7}, "colour_CIELAB": {"L*": 72, "a*": 0, "b*": 0, "C*": 1}, "sunlight_absorbed_by_an_opaque_piece_percent": 51, "daylight_through_a_10_nm_film_percent": 28, "width_of_hyperbolic_range_eV": 0.0, "absorption_of_a_small_sphere_in_water_um2_per_um3": {"400 to 700 nm": 12, "700 to 1350 nm": 5.9}, "mean_interband_ε2_from_800_to_2500_nm": 22}, "structure": {"cell": {"a": 6.533, "c": 3.905}, "sites": [["Zr", "3f", 0.4015, 0, 0], ["Pd", "3g", 0.7348, 0, 0.5], ["P", "1a", 0, 0, 0], ["P", "2d", "1/3", "2/3", 0.5]], "relaxed_in": "r²SCAN", "starting_structure": "a calculated one from the Alexandria database"}, "ground_state": {"method": "r²SCAN", "program": "dft", "energy_above_hull_meV_per_atom": 50, "magnetic_order": "none"}, "notes_on_the_results": {"notes": ["The free electrons' plasma energy is 2.92 eV (2.7 across c and 3.3 along c). The plasmon is given for light polarised along c, where the crystal conducts best. That polarisation's ε₁ first rises through zero at 1.01 eV, but with an ε₂ of 15 that is too damped to count as a plasmon. The lowest zero that is sharp, or has little loss, is the plasmon at 18.73 eV.", "Up to 8 eV, the mean ε₂ of the transitions between bands has a local peak of 23 at 1.4 eV. For light polarised along c, the ε₂ of the transitions between bands is already over 1 at 0.3 eV, the lowest energy that is looked at, so no onset is given. A clear window, in which it stays under 1 just above the plasmon, is looked for only where the plasmon lies under 5 eV.", "At 633 nm, depending on the polarisation, it reflects 44% across c and 46% along c, a contrast of 3 points by the unrounded values.", "The absorption of a small sphere of it in water has no strong, clear peak between 0.5 and 5 eV, but rises to 48 μm² per μm³ by 5 eV. The sphere's plasmon needs ε₁ near −3.5 and a small ε₂.", "From 5.63 eV to 7.22 eV, ε₁ is negative for one polarisation and positive for another, and that is the widest of several such stretches. But to count as hyperbolic it has to be larger in size than ε₂ in both, and no such range is 0.05 eV wide. Within that stretch it comes nearest at 6.76 eV, where ε is −1.0 + 7.1i across c and 1.7 + 7.9i along c.", "The remaining notes are on the crystal's structure and ground state.", "Another structure of this formula, one built by analogy with a form of ZrPdSb, in space group Pnma, lies 23 meV per atom below the crystal."]}, "run_times": {"this_property": ["r²SCAN single point with independent-particle optics (9 atoms, 539 k-points, 128 bands, k·p interpolation between the k-points): 1.9 min on 4 vCPUs (Intel Xeon)."]}}